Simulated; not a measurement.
{"formula": "Ti3BTe", "space_group": "P2_1/m", "property": "orbital make-up of the electronic states", "method": {"name": "r²SCAN, with Löwdin's projections of the states", "program": "our DFT code", "known_error": "In our tests on 61 crystals, our DFT code and VASP agreed within 0.05 eV on a centre and 1 point on a share nine times in ten, but another choice of orbitals often changes a share by 10 to 60% of itself, and typically moves a centre by 0.1 eV, or by 0.3 for an early metal's d and 0.7 for a metal's p."}, "notes": ["Our DFT code projects the states on free atoms' orbitals, made orthogonal by Löwdin's method, and our own script averages over energy, so counts and shares are approximate.", "A shell's centre is the mean energy of the middle 80% of its filled states, over all its element's atoms, and its marks are the means around their 10% and 90% points. Its count includes its share of the bonds, so a formally empty shell has one too.", "Energies are from the Fermi level, and states are counted down to −17 eV. A shell may have gaps between its marks, so its centre is a mean and needn't be a level. Weight in a distant band can pull a mark far out, and the centre too.", "Densities of states are of both spins, and are converged to about 5%, except beside narrow peaks and in dips. Those at the Fermi level are averaged over about 0.1 eV, so beside a steep edge they take in its tail.", "The rest of the states lies in shells that aren't named, such as most elements' outer s, or in no orbital, as between the atoms. Most metals' empty p shells aren't projected on, so their neighbours' counts and shares take in part of that weight.", "These states are calculated without spin–orbit coupling, which would split Te 5p."], "values": {"filled_shells": {"Ti 3d": {"electrons_per_atom": 3.1, "centre_eV": -1.58, "lower_mark_eV": -5.2, "upper_mark_eV": -0.3}, "B 2p": {"electrons_per_atom": 2.7, "centre_eV": -3.56, "lower_mark_eV": -7.4, "upper_mark_eV": -1.5}, "Te 5s": {"electrons_per_atom": 1.6, "centre_eV": -13.16, "lower_mark_eV": -14.0, "upper_mark_eV": -10.5}, "Te 5p": {"electrons_per_atom": 4.3, "centre_eV": -5.05, "lower_mark_eV": -6.6, "upper_mark_eV": -2.6}}, "states_at_the_fermi_level_per_eV_per_atom": 0.65, "mean_states_per_eV_per_atom_in_ranges_from_the_fermi_level": {"−1.5 to 0 eV": 0.89, "−0.3 to 0 eV": 0.76, "0 to 0.3 eV": 0.55, "0 to 1.5 eV": 0.64}, "shares_at_the_fermi_level_percent": {"Ti 3d": 88, "B 2p": 3, "Te 5p": 2, "the rest": 7}, "states_at_the_fermi_level_per_eV_per_atom_of_its_element": {"Ti 3d": 0.95, "B 2p": 0.088, "Te 5s": 0.013, "Te 5p": 0.061}}, "structure": {"cell": {"a": 7.003, "b": 3.342, "c": 7.144, "beta": 113.67}, "sites": [["Ti", "2e", 0.017, 0.25, 0.2232], ["Ti", "2e", 0.3266, 0.25, 0.9113], ["Ti", "2e", 0.6938, 0.25, 0.4154], ["B", "2e", 0.0576, 0.25, 0.5654], ["Te", "2e", 0.6656, 0.25, 0.7887]], "relaxed_in": "r²SCAN", "starting_structure": "a calculated one from the Alexandria database"}, "ground_state": {"method": "r²SCAN", "program": "our DFT code", "energy_above_hull_meV_per_atom": 87, "magnetic_order": "none"}, "notes_on_the_results": {"notes": ["Within 1.5 eV of the Fermi level the density of states, per eV and atom and averaged over about 0.1 eV, is highest (1.08) at −0.55 eV. It stays above half of that from −1.53 to +0.13 eV, which reaches beyond those 1.5 eV. Within 1.5 eV of the Fermi level it is lowest (0.42) at +0.50 eV."]}, "run_times": {"this_property": ["Our DFT code, r²SCAN single point with density of states (10 atoms, 396 k-points, 2,000-point k-mesh for the density of states): 23 s on 16 vCPUs (AMD EPYC)."]}}